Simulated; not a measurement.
{"formula": "Ti8In2C3N3", "space_group": "P-3m1", "property": "electric field gradients and quadrupole couplings", "method": {"name": "r²SCAN", "program": "dft", "known_error": "In our tests on 74 crystals, 83 quadrupole couplings of various elements lay typically 10% from the measured ones, and within 25% four times in five, though small ones can be far off."}, "notes": ["The gradients are for atoms at rest. Vzz is the tensor's principal value of largest size. A coupling is the size of eQVzz/h, for the isotope's tabulated quadrupole moment Q (Stone, IAEA, INDC(NDS)-0833, 2021). A site's number counts its element's sites in the structure's order.", "Spin–orbit coupling is left out, which can move the gradients at and beside In. In our tests it moved some heavy elements' by next to nothing, and Bi's in Bi₂Se₃ by over half."], "values": {"sites": {"Ti1": {"Vzz_1e21_V_per_m2": 3.88, "asymmetry": 0.0, "isotope": "49Ti", "quadrupole_coupling_size_MHz": 23.2, "highest_NQR_line_MHz": 4.97}, "Ti2": {"Vzz_1e21_V_per_m2": 1.82, "asymmetry": 0.0, "isotope": "49Ti", "quadrupole_coupling_size_MHz": 10.9, "highest_NQR_line_MHz": 2.33}, "Ti3": {"Vzz_1e21_V_per_m2": 0.07, "asymmetry": 0.0, "isotope": "49Ti", "quadrupole_coupling_size_MHz": 0.444, "highest_NQR_line_MHz": 0.095}, "Ti4": {"Vzz_1e21_V_per_m2": 0.15, "asymmetry": 0.0, "isotope": "49Ti", "quadrupole_coupling_size_MHz": 0.899, "highest_NQR_line_MHz": 0.193}, "In": {"Vzz_1e21_V_per_m2": -21.8, "asymmetry": 0.0, "Vzz_axis": "along c", "isotope": "115In", "quadrupole_coupling_size_MHz": 407, "highest_NQR_line_MHz": 67.9}, "C1": {"Vzz_1e21_V_per_m2": 0.57, "asymmetry": 0.0}, "C2": {"Vzz_1e21_V_per_m2": 0.58, "asymmetry": 0.0}, "N1": {"Vzz_1e21_V_per_m2": -0.67, "asymmetry": 0.0, "isotope": "14N", "quadrupole_coupling_size_MHz": 0.332, "highest_NQR_line_MHz": 0.249}, "N2": {"Vzz_1e21_V_per_m2": -0.09, "asymmetry": 0.0, "isotope": "14N", "quadrupole_coupling_size_MHz": 0.044, "highest_NQR_line_MHz": 0.033}}}, "structure": {"cell": {"a": 3.073, "c": 23.864}, "sites": [["Ti", "2c", 0, 0, 0.1503], ["Ti", "2c", 0, 0, 0.3532], ["Ti", "2d", "1/3", "2/3", 0.05], ["Ti", "2d", "1/3", "2/3", 0.4484], ["In", "2d", "1/3", "2/3", 0.2527], ["C", "1a", 0, 0, 0], ["C", "2d", "1/3", "2/3", 0.8931], ["N", "1b", 0, 0, 0.5], ["N", "2d", "1/3", "2/3", 0.6018]], "relaxed_in": "r²SCAN", "starting_structure": "a calculated one from the Open Quantum Materials Database"}, "ground_state": {"method": "r²SCAN", "program": "dft", "energy_above_hull_meV_per_atom": 20, "magnetic_order": "none"}, "notes_on_the_results": {"notes": ["By Löwdin's projections, In's p orbital along the axis of Vzz holds 1.08 electrons, and the two across it 0.67 each on average. These counts move charge from anions to cations, so they compare only between sites with like neighbours, and to about 0.03 electron. In our tests such counts followed large changes of a gradient, but not always those of about 10%.", "At Ti1, Ti2, Ti3, Ti4, C1, C2, N1 and N2, a coarser mesh of k-points may change the gradient by up to a quarter, or by 0.04 × 10²¹ V/m² where it is small."]}, "run_times": {"this_property": ["r²SCAN single point with electric field gradients, 2 runs (16 atoms): 11 s (576 k-points) and 17 s (1,089 k-points) on 16 vCPUs (AMD EPYC).", "r²SCAN single point (16 atoms, 576 k-points): 11 s on 16 vCPUs (AMD EPYC).", "Together these used 10 vCPU-minutes."]}}